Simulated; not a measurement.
{"formula": "Cu2Ga2Te3S", "space_group": "C2", "property": "doping limits", "method": {"name": "r²SCAN+rVV10 supercells of the charged native defects, at one k-point, corrected for their size, and set against HSE06's band edges", "program": "VASP 6.6.1, with our DFT code for the band edges and the permittivity, and pydefect 0.10.1 for the correction", "known_error": "Where two crystals' limits differed by 0.75 eV or more, the one with the lower value had reached the higher measured carrier density in 26 of 26 p-type pairs, mostly against three oxides, and 36 of 47 n-type ones, and in wide gaps the limits can be too hopeful by 0.7 eV or more."}, "notes": ["The limits are from vacancies of Cu, Ga, Te and S; interstitial Cu, Ga, Te and S; the antisites S on Cu, S on Ga, Te on Cu, Te on Ga, Cu on S, Cu on Te, Ga on S, Ga on Te, Ga on Cu and Cu on Ga. Net charges are in brackets, with any spin. With its electrons paired, each is taken at its usual charges, or, if it has none, at growing charges of both signs, up to one that is too great for it, and beyond 4 only as far as its ions' full charges lead. Unpaired electrons are tried where one of those states has a level for them. A listed state needn't be the defect's stable one anywhere in the gap, and at a high charge may include carriers that the host traps beside it. The supercell has 48 atoms, and its images lie 10.9 Å apart. There, at one mean-value k-point, away from Γ, VASP relaxed 107 defect structures with PBEsol, and then, with r²SCAN+rVV10, each defect's best at each charge that it held. A relaxation stops, often at its first step in the second functional, once it is predicted to gain under 4 meV more in the first or 8 meV in the second, and that gain is counted. One that runs out of steps may have up to 50 meV left. The size correction (after Kumagai and Oba) uses a static permittivity of 12.4 to 13.4 by axis.", "A limit is the Fermi level at which the first of these native defects costs nothing, and says nothing of whether a dopant dissolves or is shallow.", "The remaining notes are on the crystal's structure and ground state.", "r²SCAN+rVV10 puts Cu's and Ag's filled d levels too high, so such a compound's gap is typically 0.6 to 1.1 eV too narrow, and can close."], "caution": "Some of these results are doubtful; see the notes after them.", "values": {"host_band_gap_eV": 1.48, "p_type_limit_above_valence_band_eV": -0.31, "n_type_limit_below_conduction_band_eV": 0.73, "growth_for_these_limits": "the best for each doping"}, "structure": {"cell": {"a": 12.885, "b": 5.837, "c": 5.816, "beta": 116.17}, "sites": [["Cu", "4c", 0.113, 0, 0.8357], ["Ga", "4c", 0.1194, 0.4545, 0.3866], ["Te", "2a", 0, 0.7312, 0], ["Te", "4c", 0.2495, 0.7221, 0.7656], ["S", "2b", 0, 0.2252, 0.5]], "relaxed_in": "r²SCAN+rVV10", "starting_structure": "a calculated one, made by putting other elements into a structure from the Materials Project or the Crystallography Open Database and relaxing it with the learned potential PET-OMat"}, "ground_state": {"method": "r²SCAN+rVV10", "program": "our DFT code", "energy_above_hull_meV_per_atom": 29, "magnetic_order": "none"}, "notes_on_the_results": {"notes": ["Aligned by the mean electrostatic potential, HSE06's valence-band top lies 0.46 eV below r²SCAN+rVV10's, and its conduction-band bottom 0.20 eV above r²SCAN+rVV10's, whose gap is 0.81 eV with the supercell's settings. These values leave out spin–orbit coupling, which narrows the ground state's gap by 0.09 eV. The chemical potentials are bounded by the crystal's competing phases, calculated in our DFT code with r²SCAN+rVV10 at 0 K. Any lower form of its own formula is ignored. These energies put the crystal 29 meV per atom above its competing phases of other formulas, which is within the functional's error, so it is taken as level with them, which narrows the chemical potentials' range or fixes them.", "p-type limit: −0.31 eV, counted from the valence-band top into the gap, and so inside the band. Only with the Fermi level there would Ga on Cu (2+) cost nothing. This is with chemical potentials, counted from the elements at 0 K, of −0.16 eV for Cu, −1.12 eV for Ga, 0.00 eV for Te and −0.79 eV for S, in equilibrium with elemental Te, solid CuGaS₂ from the Materials Project, solid CuGaTe₂ from the Materials Project and solid Cu₂GaTe₃ from Alexandria. The limit depends on how stable solid Cu₂GaTe₃ really is, for which only a predicted structure was used.", "In that growth, with the Fermi level at the valence-band top, the formation energies, in the order in which the donors would pin it, are 0.62 eV for Ga on Cu (2+), 0.77 eV for interstitial Cu (+), 3.17 eV for interstitial Ga (3+), 2.17 eV for interstitial Ga (2+, spin 1/2), 2.24 eV for the Te vacancy (2+), 1.22 eV for Te on Ga (+), 1.51 eV for Ga on Cu (+, spin 1/2), 3.15 eV for Te on Cu (2+, spin 1/2), 1.86 eV for Te on Cu (+), 2.33 eV for S on Ga (+), 2.38 eV for interstitial Ga (+), 2.51 eV for S on Cu (+), 2.51 eV for Ga on S (+), 2.84 eV for Cu on S (+), 2.98 eV for the Te vacancy (+, spin 1/2), 3.15 eV for Cu on Te (+) and 3.31 eV for Ga on Te (+). Where a defect costs more at a greater charge, by these energies it never takes that charge with the Fermi level in the gap. Ga on Cu (2+) has 1 S at 2.37 Å and 3 Te at 2.60 to 2.63 Å, where Cu had 1 S at 2.27 Å and 3 Te at 2.55 to 2.59 Å.", "n-type limit: 0.73 eV, counted from the conduction-band bottom into the gap. With the Fermi level there, the Cu vacancy (−) costs nothing. This is with chemical potentials, counted from the elements at 0 K, of 0.00 eV for Cu, −0.97 eV for Ga, −0.16 eV for Te and −0.94 eV for S, in equilibrium with elemental Cu, solid CuGaS₂ from the Materials Project, solid CuGaTe₂ from the Materials Project and solid Cu₂GaTe₃ from Alexandria.", "In that growth, with the Fermi level at the conduction-band bottom, the formation energies, in the order in which the acceptors would pin it, are −0.73 eV for the Cu vacancy (−), −1.42 eV for Cu on Ga (2−), −0.39 eV for Cu on Ga (−, spin 1/2), −1.03 eV for the Ga vacancy (3−), −0.22 eV for the Ga vacancy (2−, spin 1/2), 0.77 eV for the S vacancy (2−), 1.06 eV for the Te vacancy (2−), 1.75 eV for Cu on S (3−), 1.80 eV for Cu on Te (3−), 2.39 eV for Ga on S (3−), 2.40 eV for Ga on Te (3−), 1.75 eV for Cu on S (2−, spin 1/2), 2.04 eV for interstitial S (2−), 2.05 eV for Ga on Te (2−, spin 1/2), 2.10 eV for Ga on S (2−, spin 1/2), 1.07 eV for the S vacancy (−, spin 1/2), 1.64 eV for Cu on Te (−), 1.89 eV for Ga on Te (−), 1.96 eV for Cu on S (−), 2.08 eV for the Te vacancy (−, spin 1/2), 2.16 eV for Ga on S (−) and 2.18 eV for interstitial S (−, spin 1/2). Where a defect costs more at a greater charge, by these energies it never takes that charge with the Fermi level in the gap. For interstitial Te (2−) there is only a rough estimate from PBEsol, by which it would pin the Fermi level later. Around the Cu vacancy (−), its nearest S (at first 2.27 Å away) moves by under 0.05 Å on average, and its 3 nearest Te (at first 2.55 to 2.59 Å away) move about 0.15 Å inwards.", "The S vacancy (2+), the S vacancy (+), S on Cu (3+), S on Cu (2+), S on Ga (3+), S on Ga (2+), Te on Cu (3+), Te on Ga (3+), Te on Ga (2+), Cu on S (3+), Cu on S (2+), Cu on Te (3+), Cu on Te (2+), Ga on S (3+), Ga on S (5+), Ga on S (2+), Ga on S (4+), Ga on Te (3+) and Ga on Te (2+) are left out, since each doesn't hold that charge here, and takes electrons from the valence band or from distant atoms. Cu on S (4−) and Cu on Te (2−) are left out, since each doesn't hold that charge here, and gives electrons to the conduction band or to distant atoms. Whether a defect holds a charge was tested only in PBEsol or r²SCAN, so a state that is left out might be held with the Fermi level between r²SCAN's band edge and HSE06's. The p-type limit lies beyond r²SCAN's own band edge, so such a state could pin the Fermi level sooner. A hole or an electron in a wide orbital that is made of a band's own states is taken to move with that band's edge from r²SCAN to HSE06. The formation energies above include that change, which is 0.93 eV for interstitial Ga (3+), 1.39 eV for Te on Cu (2+, spin 1/2), 0.93 eV for Cu on S (+), 0.93 eV for Cu on Te (+), 0.93 eV for Ga on Te (+), 0.46 eV for the Te vacancy (−, spin 1/2), 0.46 eV for the Ga vacancy (2−, spin 1/2) and 0.46 eV for Cu on Ga (−, spin 1/2)."]}, "run_times": {"this_property": ["Our DFT code, r²SCAN single point, 2 runs (8 atoms): 10 s (48 k-points) and 20 s (200 k-points) on 4 vCPUs (AMD EPYC).", "Our DFT code, r²SCAN single point with band energies, 2 runs (8 atoms): 8 s (5×5×5 k-mesh, bands at 4 k-points) and 17 s (135 k-points, bands at 179 k-points) on 16 vCPUs.", "Our DFT code, r²SCAN single point with band energies (8 atoms, 135 k-points, bands at 5 k-points): 18 s on 4 vCPUs (AMD EPYC).", "Our DFT code, HSE06 single point with band energies (8 atoms, 75 k-points, bands at 2 k-points): 91 s on 16 vCPUs (AMD EPYC).", "Our DFT code, r²SCAN DFPT Γ-point phonons, permittivity and Born charges with their ground state (8 atoms, 135 k-points, 320-point k-mesh for the density and further k-points of its own for the field's response): 5.6 min on 4 vCPUs (AMD EPYC 9R45).", "pydefect, finite-size charge corrections, 149 runs: 1 to 3 s each on 4 vCPUs, summing to 5.0 min.", "Its runs, timed or not, include those on the perfect crystal, and any on an element, but not those behind its hull of competing phases."]}}